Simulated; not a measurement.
{"formula": "Mg2In5", "space_group": "P4/mbm", "property": "optical response and colour of a metal", "method": {"name": "r²SCAN", "program": "dft", "known_error": "In our tests on 21 metals, its reflectance near 633 nm missed the measured one by 4 percentage points in the median, but by 19 to 28 in copper, TiN and AuAl₂, and in an earlier test by 38 in VN."}, "notes": ["The spectrum is that of independent particles, without local fields or spin–orbit coupling. The free electrons' damping isn't calculated, but taken as 0.1 eV. The transitions between bands are smeared by 0.1 eV, and their lifetimes, which would smooth peaks and dips, are left out.", "A reflectance is a flat surface's at normal incidence, and the colour is that of its mirror reflection in daylight. They and ε are means over polarisations. The film is free-standing and has that mean ε, and the sunlight is AM1.5G. The sphere is far smaller than the wavelength, and a value for a range is a mean over photon energy.", "The lowest plasmon is taken as the first energy at which ε₁ rises through zero with an ε₂ under 2, or under 5 if that zero is sharp. The strongest peak of energy loss can lie far higher. Over 8 eV ε₁ often grazes zero, so the plasmon can be many eV wide, and another zero could have counted. Its energy hasn't been tested against measurement."], "structure": {"cell": {"a": 10.381, "c": 3.173}, "sites": [["Mg", "4g", 0.1785, 0.6785, 0], ["In", "2c", 0, 0.5, 0.5], ["In", "8j", 0.065, 0.2038, 0.5]], "relaxed_in": "r²SCAN", "starting_structure": "a guess, made by putting other elements into another crystal's structure, and relaxing or resizing it with learned potentials"}, "values": {"unscreened_plasma_energy_of_free_electrons_eV": 7.56, "least_unscreened_plasma_energy_over_polarisations_eV": 7.29, "polarisation_of_plasmon_and_onset": "none, as they are those of the mean ε", "lowest_plasmon_eV": 11.39, "interband_onset_eV": null, "reflectance_percent": {"450 nm": 82, "550 nm": 88, "633 nm": 87, "650 nm": 87}, "permittivity_at_633_nm": {"ε1": -32, "ε2": 16}, "interband_ε2": {"0.5 eV": 171, "0.75 eV": 70, "1 eV": 53, "1.25 eV": 47, "1.5 eV": 25, "2 eV": 15, "3 eV": 6.6, "5 eV": 1.5}, "plasmonic_quality_−ε1/ε2_at_633_nm": 2.1, "colour_CIELAB": {"L*": 95, "a*": -2, "b*": 3, "C*": 4}, "sunlight_absorbed_by_an_opaque_piece_percent": 12, "daylight_through_a_10_nm_film_percent": 18, "width_of_hyperbolic_range_eV": 0.0, "absorption_of_a_small_sphere_in_water_um2_per_um3": {"400 to 700 nm": 7.0, "700 to 1350 nm": 1.1}, "mean_interband_ε2_from_800_to_2500_nm": 62}, "ground_state": {"method": "r²SCAN", "program": "dft", "energy_above_hull_meV_per_atom": 0, "magnetic_order": "none"}, "notes_on_the_results": {"notes": ["The free electrons' plasma energy is 7.56 eV (7.3 across c and 8.1 along c). With the transitions between bands, the lowest plasmon lies at 11.39 eV, where the mean ε₁ rises through zero and ε₂, with the free electrons' part, is 0.12.", "The mean ε₂ of the transitions between bands is already over 1 at 0.3 eV, the lowest energy that is looked at, so no onset is given. A clear window, in which it stays under 1 just above the plasmon, is looked for only where the plasmon lies under 5 eV.", "At 633 nm, depending on the polarisation, it reflects 85% across c and 91% along c, a contrast of 7 points by the unrounded values.", "The absorption of a small sphere of it in water has no strong, clear peak between 0.5 and 5 eV, but rises to 132 μm² per μm³ by 5 eV. The sphere's plasmon needs ε₁ near −3.5 and a small ε₂."]}, "run_times": {"this_property": ["r²SCAN single point with independent-particle optics (14 atoms, 162 k-points, 185 bands, k·p interpolation between the k-points): 2.8 min on 4 vCPUs (AMD EPYC)."]}}